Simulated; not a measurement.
{"formula": "SrCa2CrF8", "space_group": "Pmmm", "property": "relaxed structure and formation energy", "method": {"name": "r²SCAN+U (U = 1 eV on Cr)", "program": "dft", "known_error": "On oxides and halides with a U in our tests, it missed measured formation enthalpies by 0.03 eV per atom and volumes by 1% on average. Its competing phases and elements may have used any of our builds. Put on one zero, their energies agreed within 0.13 meV per atom in nine of ten, but about one magnetic run in fifty ended in another state."}, "notes": ["A learned potential took the relaxation's first steps, and DFT finished it. No distortion of lower symmetry was looked for, except any that an order of spins or orbitals brings, so the crystal may be unstable against one.", "The hull is built from a list of measured and predicted phases of these elements, in the same method. Most of those were relaxed by a learned potential and then loosely by DFT, which in a few left the potential's cell as it was.", "The energies of the metals with a U, and of O₂, F₂ and Cl₂, each have a shift that is fitted to measured formation enthalpies.", "In our tests on fluorides of Cr and Co, the method favoured the metal's higher valence by about 0.2 eV per metal atom, which bears on the energy above the hull.", "A label such as F1 counts that element's sites, in the structure's order.", "The formation energy is relative to fcc Sr (ferromagnetic in r²SCAN, unlike the real metal; the moments lower that metal by about 8 meV per Sr atom), fcc Ca, Cr's fitted energy and F₂'s fitted energy.", "Our list of phases has no other structure of this formula, so none was compared.", "Its gap is called direct or indirect in the zone of the magnetic cell, which is twice as large as the crystal's primitive cell and folds its bands.", "In our tests on five chlorides and bromides, the gap in r²SCAN with a U was up to 1.5 eV too narrow. We have tested no fluoride, whose gap may be several eV too narrow.", "r²SCAN+U can choose the wrong magnetic order, or give one to a crystal that really has none."], "caution": "Some of these results are doubtful; see the notes after them.", "structure": {"cell": {"a": 4.042, "b": 5.463, "c": 7.432}, "sites": [["Sr", "1a", 0, 0, 0], ["Ca", "2t", 0.5, 0.5, 0.2647], ["Cr", "1c", 0, 0, 0.5], ["F", "2o", 0.5, 0.2603, 0], ["F", "2p", 0.5, 0.2459, 0.5], ["F", "4u", 0, 0.2484, 0.2781]], "relaxed_in": "r²SCAN+U (U = 1 eV on Cr)", "before_relaxation": {"source": "a calculated one from the Alexandria database", "space_group": "Pmmm", "cell": {"a": 4.088, "b": 5.538, "c": 7.551}, "sites": [["Sr", "1a", 0, 0, 0], ["Ca", "2t", 0.5, 0.5, 0.2645], ["Cr", "1c", 0, 0, 0.5], ["F", "2o", 0.5, 0.2603, 0], ["F", "2p", 0.5, 0.2466, 0.5], ["F", "4u", 0, 0.2485, 0.2761]]}}, "values": {"formation_energy_eV_per_atom": -3.8, "energy_above_hull_meV_per_atom": 79, "band_gap_eV": 1.93, "gap_is_direct": true, "least_direct_gap_eV": 1.93, "density_g_per_cm3": 3.76, "volume_Å3_per_atom": 13.67, "magnetic_order": "antiferromagnetic", "kind_of_order_is_decided_in_this_method": true, "net_moment_μB_per_formula_unit": 0.0, "dimensions_of_bonding": 3, "is_polar": false, "nearest_neighbours_Å": {"Cr–F": 2.14, "Ca–F": 2.23, "Sr–F": 2.47}, "neighbours": {"Sr": "8 F at 2.47 Å [SrF₈ cube]", "Ca": "8 F (2 at 2.23, 2 at 2.36 and 4 at 2.45 Å) [CaF₈ cube]", "Cr": "8 F (4 at 2.14 and 4 at 2.43 Å) [CrF₈ cube]", "F1": "2 Ca at 2.36 Å and 2 Sr at 2.47 Å", "F2": "2 Ca at 2.23 Å and 2 Cr at 2.43 Å", "F3": "1 Cr at 2.14 Å, 2 Ca at 2.45 Å and 1 Sr at 2.47 Å"}, "shortest_distances_of_other_pairs_Å": {"Ca–Ca": 3.5, "Sr–Cr": 3.72, "Ca–Cr": 3.82, "Sr–Ca": 3.93}, "lowest_mixture_of_other_formulas": [{"formula": "CaF2", "space_group": "Fm-3m", "share_of_atoms": 0.5, "formation_energy_eV_per_atom": -4.259, "structure_is_from": "the Materials Project"}, {"formula": "SrCrF4", "space_group": "I4/mcm", "share_of_atoms": 0.5, "formation_energy_eV_per_atom": -3.498, "structure_is_from": "the Materials Project"}], "energy_above_that_mixture_meV_per_atom": 79}, "notes_on_the_results": {"notes": ["Through its 8 F, Sr shares edges with 2 Sr, 8 Ca and 2 Cr. Through its 8 F, Ca shares edges with 4 Sr, 4 Ca and 4 Cr. Through its 8 F, Cr shares edges with 2 Sr, 8 Ca and 2 Cr.", "Occupations of the d shells' natural orbitals, out of 1 for each spin, with U = 1 eV on Cr: Cr, majority 0.99 × 3, 0.98, 0.13 and minority 0.10, 0.06, 0.05, 0.03 × 2.", "The electrons with a U may settle in several states, and this is the lowest that a search found in this cell."]}, "run_times": {"relaxation_and_ground_state": ["The learned potential PET-OMat, first guess at the structure, which DFT may not use (12 atoms): 10 s on 4 vCPUs (AMD EPYC).", "r²SCAN+U single point, 19 runs (spin-polarised): from 7 s (12 atoms, 36 k-points, light settings) to 29 s (12 atoms, 240 k-points) on 4 vCPUs, summing to 4.6 min.", "r²SCAN+U single point (24 atoms, 128 k-points, spin-polarised): 17 s on 16 vCPUs (AMD EPYC).", "r²SCAN+U search for the lowest filling of the orbitals, 2 runs (spin-polarised, light settings): 10 s (24 atoms, 9 k-points) and 24 s (12 atoms, 18 k-points) on 4 vCPUs (Intel Xeon).", "r²SCAN+U relaxation (12 atoms, 48 k-points, spin-polarised, 6 steps): 24 s on 4 vCPUs (Intel Xeon).", "r²SCAN+U single point with band energies, 2 runs (24 atoms, 128 k-points, spin-polarised): 27 s (bands at 28 k-points) and 29 s (bands at 64 k-points) on 16 vCPUs (AMD EPYC).", "Together these used 42 vCPU-minutes."]}}